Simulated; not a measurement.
{"formula": "La6CoCu2", "space_group": "P2_1/c", "property": "electric field gradients and quadrupole couplings", "method": {"name": "r²SCAN", "program": "dft", "known_error": "In our tests on 74 crystals, 83 quadrupole couplings of various elements lay typically 10% from the measured ones, and within 25% four times in five, though small ones can be far off."}, "notes": ["The gradients are for atoms at rest. Vzz is the tensor's principal value of largest size. A coupling is the size of eQVzz/h, for the isotope's tabulated quadrupole moment Q (Stone, IAEA, INDC(NDS)-0833, 2021). A site's number counts its element's sites in the structure's order.", "At La1, La2, La3 and Co, a coarser mesh of k-points may change the gradient by up to a quarter, or by 0.04 × 10²¹ V/m² where it is small.", "The remaining notes are on the crystal's structure and ground state.", "r²SCAN puts the magnetic metals Cr, Fe and Co too low in energy beside many of their compounds, so one that has been made can seem unstable, most of all where that element is among its competing phases."], "caution": "Some of these results are doubtful; see the notes after them.", "structure": {"cell": {"a": 6.959, "b": 7.312, "c": 12.259, "beta": 120.45}, "sites": [["La", "4e", 0.1152, 0.0419, 0.2565], ["La", "4e", 0.2469, 0.6976, 0.0717], ["La", "4e", 0.3641, 0.1952, 0.0648], ["Co", "2a", 0, 0, 0], ["Cu", "4e", 0.3177, 0.0881, 0.768]], "relaxed_in": "r²SCAN", "starting_structure": "a calculated one from the Alexandria database"}, "values": {"sites": {"La1": {"Vzz_1e21_V_per_m2": -6.34, "asymmetry": 0.87, "isotope": "139La", "quadrupole_coupling_size_MHz": 31.6, "highest_NQR_line_MHz": 6.23}, "La2": {"Vzz_1e21_V_per_m2": 7.39, "asymmetry": 0.66, "isotope": "139La", "quadrupole_coupling_size_MHz": 36.8, "highest_NQR_line_MHz": 7.53}, "La3": {"Vzz_1e21_V_per_m2": -6.51, "asymmetry": 0.85, "isotope": "139La", "quadrupole_coupling_size_MHz": 32.4, "highest_NQR_line_MHz": 6.4}, "Co": {"Vzz_1e21_V_per_m2": -6.51, "asymmetry": 0.17, "isotope": "59Co", "quadrupole_coupling_size_MHz": 66.1, "highest_NQR_line_MHz": 14.1}, "Cu": {"Vzz_1e21_V_per_m2": 2.49, "asymmetry": 0.72, "Vzz_axis": "at 45° to its shortest bond (to La)", "isotope": "63Cu", "quadrupole_coupling_size_MHz": 13.2, "highest_NQR_line_MHz": 7.17}}}, "ground_state": {"method": "r²SCAN", "program": "dft", "energy_above_hull_meV_per_atom": 61, "magnetic_order": "none"}, "notes_on_the_results": {"notes": ["By Löwdin's projections, Cu's d orbitals hold 9.68 electrons, and dxy + dx²−y² − (dxz + dyz)/2 − dz² is +0.01, with z along the axis of Vzz. These counts move charge from anions to cations, so they compare only between sites with like neighbours, and to about 0.03 electron. A positive imbalance makes Vzz more positive, but uneven p orbitals, which aren't counted, often outweigh it.", "Where the asymmetry is near 1, Vzz's sign and axis say little."]}, "run_times": {"this_property": ["r²SCAN single point with electric field gradients, 2 runs (18 atoms): 78 s (168 k-points) and 83 s (360 k-points) on 16 vCPUs (Intel Xeon).", "r²SCAN single point (18 atoms, 168 k-points): 70 s on 16 vCPUs (Intel Xeon).", "Together these used 62 vCPU-minutes."]}}